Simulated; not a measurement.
{"formula": "Hf2Sb", "space_group": "I4/mmm", "property": "Mössbauer parameters", "of": {"nucleus": "121Sb"}, "method": {"name": "r²SCAN", "program": "dft", "known_error": "In our tests its isomer shifts missed 16 measured ones by 0.5 mm/s on average, and its quadrupole couplings missed 83 measured ones of various elements, three of them Sb's, by 10% in the median."}, "notes": ["The parameters are for atoms at rest. Velocities are for the γ ray of 37.13 keV. The coupling is eQVzz, for the ground level's tabulated quadrupole moment Q of −543 mb (Stone, IAEA, INDC(NDS)-0833, 2021).", "The hyperfine field rests on the calculated magnetic order, leaves out its orbital and dipolar parts, and isn't given as a value. At Sb in Pd₂MnSb it was 15% too large (Phys. Rev. C 13, OSTI 7362589).", "The isomer shift is against InSb, from the density at the nucleus by a straight line that is fitted to the measured shifts of 16 sites. In our tests that line put InSb itself at +0.47 mm/s, and not at zero. How well it ranks similar crystals hasn't been tested.", "Spin–orbit coupling is left out, which can move the gradients at and beside Hf and Sb. In our tests it moved some heavy elements' by next to nothing, and Bi's in Bi₂Se₃ by over half.", "The gradients are those of the magnetic state, whose order, uneven filling of the orbitals or slight distortion can give a site a gradient or an asymmetry that the structure's symmetry forbids."], "caution": "The crystal's structure or ground state is in some doubt; see the notes after the results.", "values": {"sites": {"Sb": {"isomer_shift_mm_per_s": 2.04, "quadrupole_coupling_mm_per_s": -4.84, "Vzz_1e21_V_per_m2": 11.0, "asymmetry": 0, "Vzz_axis": "along c (towards a neighbouring Hf)", "contact_hyperfine_field_T": null}}}, "structure": {"cell": {"a": 3.698, "c": 9.509}, "sites": [["Hf", "4e", 0, 0, 0.3379], ["Sb", "2a", 0, 0, 0]], "relaxed_in": "r²SCAN", "starting_structure": "a calculated one from the Alexandria database"}, "ground_state": {"method": "r²SCAN", "program": "dft", "energy_above_hull_meV_per_atom": 68, "magnetic_order": "antiferromagnetic"}, "notes_on_the_results": {"notes": ["At Sb the calculation gives a contact hyperfine field of size 13.1 T.", "By Löwdin's projections, Sb's valence shell holds 1.45 s and 3.59 p electrons, of which the p orbital along the axis of Vzz holds 1.16 electrons, and the two across it 1.22 each on average. These counts move charge from anions to cations, so they compare only between sites with like neighbours, and to about 0.03 electron. In our tests an imbalance of under 0.2 electron followed the gradient poorly. In a few test crystals an s electron was worth about −19 mm/s of shift, and a p electron +1.", "The remaining notes are on the crystal's structure and ground state.", "The crystal lies 68 meV per atom above another structure of this formula, one built by analogy with a form of Hf₂As, in space group Pnnm.", "Only some starts reach its moments, and DFT often gives such a metal moments that the real one lacks, so this one's may not be real."]}, "run_times": {"this_property": ["r²SCAN single point with electric field gradients, 2 runs (6 atoms, spin-polarised): 21 s (1,440 k-points) and 34 s (2,904 k-points) on 16 vCPUs (AMD EPYC).", "r²SCAN single point (6 atoms, 1,944 k-points, spin-polarised): 1.7 min on 16 vCPUs (Intel Xeon).", "Together these used 42 vCPU-minutes."]}}